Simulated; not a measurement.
{"material": "BiOBr on Sb₂Te₂Se", "family": "stacked monolayers of unlike semiconductors", "design": {"first": "Sb2Te2Se", "second": "BiOBr"}, "what": "The band offsets of one monolayer on another. The barrier for an electron is the second sheet's conduction edge less the first's, and for a hole the first's valence edge less the second's. Where a sheet's two faces are of different elements, the one named last faces the other sheet. A polar sheet's free structure may be given either way up. No sheet's stability was tested. Structures are Cartesian, in Å.", "method": "Each free sheet is relaxed in r²SCAN+rVV10 within its structure type, after a rough relaxation in PBEsol. Its band edges against the vacuum are HSE06's, with r²SCAN's shift by spin–orbit coupling. A slightly strained common cell, relaxed in r²SCAN+rVV10, adds the dipole that joining makes. It stands for a twisted or incommensurate stack, on which the spacing and binding depend. The sheets' mixing of states and screening of each other are left out, as are excitons, and an alloy is one ordered cell. All is in VASP, without spin polarisation.", "check_against_measurements": {"summary": "No barrier for electrons was scored against a measurement in this family. Five between dichalcogenides of Mo, W or Pt were missed by 0.07 eV on average (Baranowski 2017, Li 2021, Catanzaro 2023, Zhao 2024, Zhang 2025). The one that was found for another sheet, from MoS₂ into BN, is converted from two measurements for holes that disagree (Xing 2020, Huberich 2026), and the calculation is 1.3 eV under their mean. The barrier for holes failed its check, mostly through doubtful measurements that it missed by up to 2.8 eV, as from WSe₂ into SnS₂ (Zribi 2019). It was 0.4 to 0.5 eV too small into BN from three dichalcogenides (Ulstrup 2019, Sushko 2020, Magorrian 2022), and 0.4 too large from MoSe₂ into PbI₂ (Xiao 2020). From WS₂ into GaS it is 0.97 eV, against 0.58 for stoichiometric GaS and 0.92 for a sulphur-poor film (Lu 2021). The least change below is a guess from those misses. No binding energy was checked.", "properties": {"barrier for electrons": {"bar": "unchecked", "least_change_taken_as_resolved": "0.6 eV"}}, "failed": {"barrier for holes": "an error in a change of 1.12 eV, against a bar of 0.35 and 1.07 for predicting no change, mostly through three doubtful measurements among nine"}}, "caution": "Some of these results are doubtful; see the notes after them.", "first": {"name": "Sb2Te2Se", "formula": "Sb2Te2Se", "structure_type": "five planes, like Bi₂Te₃", "edges_against_the_facing_vacuum_eV": {"r2SCAN": {"valence": -5.104, "conduction": -4.239}, "HSE06": {"valence": -5.261, "conduction": -4.224}, "HSE06_with_spin_orbit_shift": {"valence": -5.204, "conduction": -4.442}}, "edges_in_this_cell's_zone": ["0.13 Å⁻¹ from Γ", "Γ"], "gap_eV": 0.762, "least_direct_gap_eV": 0.949, "vacuum_rise_from_far_to_facing_side_eV": 0.0, "before_relaxing": {"symbols": ["Te", "Sb", "Se", "Sb", "Te"], "cell": [[4.245, 0.0, 0.0], [-2.1225, 3.676278, 0.0], [0.0, 0.0, 18.845763]], "positions": [[0.0, 0.0, 7.0], [0.0, 2.450852, 8.415], [2.1225, 1.225426, 9.422881], [0.0, 0.0, 10.430763], [0.0, 2.450852, 11.845763]]}, "relaxed": {"symbols": ["Te", "Sb", "Se", "Sb", "Te"], "cell": [[4.186684, 0.0, 0.0], [-2.093342, 3.625775, 0.0], [0.0, 0.0, 21.052656]], "positions": [[0.0, 0.0, 7.0], [0.0, 2.417183, 8.733736], [2.093342, 1.208592, 10.526328], [-0.0, 0.0, 12.31892], [0.0, 2.417183, 14.052656]]}}, "second": {"name": "BiOBr", "formula": "BiOBr", "structure_type": "square, like PbFCl", "edges_against_the_facing_vacuum_eV": {"r2SCAN": {"valence": -7.564, "conduction": -4.671}, "HSE06": {"valence": -7.965, "conduction": -4.554}, "HSE06_with_spin_orbit_shift": {"valence": -7.905, "conduction": -4.822}}, "edges_in_this_cell's_zone": ["0.43 Å⁻¹ from Γ", "Γ"], "gap_eV": 3.083, "least_direct_gap_eV": 3.576, "vacuum_rise_from_far_to_facing_side_eV": 0.0, "before_relaxing": {"symbols": ["Br", "Bi", "O", "O", "Bi", "Br"], "cell": [[3.876, 0.0, 0.0], [0.0, 3.876, 0.0], [0.0, 0.0, 19.5568]], "positions": [[0.0, 1.938, 7.0], [1.938, 0.0, 8.57], [0.0, 0.0, 9.7784], [1.938, 1.938, 9.7784], [0.0, 1.938, 10.9868], [1.938, 0.0, 12.5568]]}, "relaxed": {"symbols": ["Br", "Bi", "O", "O", "Bi", "Br"], "cell": [[3.898325, 0.0, 0.0], [0.0, 3.898325, 0.0], [0.0, 0.0, 19.696938]], "positions": [[0.0, 1.949162, 7.0], [1.949162, 0.0, 8.593389], [0.0, 0.0, 9.848469], [1.949162, 1.949162, 9.848469], [0.0, 1.949162, 11.103549], [1.949162, 0.0, 12.696938]]}}, "alignment": "type II, with electrons in BiOBr and holes in Sb₂Te₂Se, 0.36 eV apart", "barriers_from_first_into_second_eV": {"electron": -0.404, "hole": 2.726}, "stack": {"principal_strains": [[0.0179, -0.0164], [0.0173, -0.0169]], "spacing_A": 3.592, "rigid_binding_meV_per_A2": 12.34, "rise_of_second_sheet_by_the_dipole_eV": -0.025, "before_relaxing": {"symbols": ["Te", "Sb", "Se", "Sb", "Te", "Te", "Sb", "Se", "Sb", "Te", "Te", "Sb", "Se", "Sb", "Te", "Te", "Sb", "Se", "Sb", "Te", "Te", "Sb", "Se", "Sb", "Te", "Te", "Sb", "Se", "Sb", "Te", "Te", "Sb", "Se", "Sb", "Te", "Te", "Sb", "Se", "Sb", "Te", "Te", "Sb", "Se", "Sb", "Te", "Te", "Sb", "Se", "Sb", "Te", "Te", "Sb", "Se", "Sb", "Te", "Te", "Sb", "Se", "Sb", "Te", "Br", "Bi", "O", "O", "Bi", "Br", "Br", "Bi", "O", "O", "Bi", "Br", "Br", "Bi", "O", "O", "Bi", "Br", "Br", "Bi", "O", "O", "Bi", "Br", "Br", "Bi", "O", "O", "Bi", "Br", "Br", "Bi", "O", "O", "Bi", "Br", "Br", "Bi", "O", "O", "Bi", "Br", "Br", "Bi", "O", "O", "Bi", "Br", "Br", "Bi", "O", "O", "Bi", "Br", "Br", "Bi", "O", "O", "Bi", "Br", "Br", "Bi", "O", "O", "Bi", "Br", "Br", "Bi", "O", "O", "Bi", "Br"], "cell": [[12.444362, 0.0, 0.0], [-4.555184, 14.654689, 0.0], [0.0, 0.0, 30.214594]], "positions": [[5.916883, 10.991017, 7.0], [5.984727, 8.548569, 8.733736], [3.876745, 9.769792, 10.526328], [5.916883, 10.991017, 12.31892], [5.984727, 8.548569, 14.052656], [8.092709, 7.327345, 7.0], [8.160553, 4.884897, 8.733736], [6.052571, 6.10612, 10.526328], [8.092709, 7.327345, 12.31892], [8.160553, 4.884897, 14.052656], [10.268536, 3.663672, 7.0], [10.33638, 1.221224, 8.733736], [8.228397, 2.442448, 10.526328], [10.268536, 3.663672, 12.31892], [10.33638, 1.221224, 14.052656], [1.768763, 10.991017, 7.0], [1.836607, 8.548569, 8.733736], [-0.271376, 9.769792, 10.526328], [1.768763, 10.991017, 12.31892], [1.836607, 8.548569, 14.052656], [3.944589, 7.327345, 7.0], [4.012433, 4.884897, 8.733736], [1.904451, 6.10612, 10.526328], [3.944589, 7.327345, 12.31892], [4.012433, 4.884897, 14.052656], [6.120415, 3.663672, 7.0], [6.188259, 1.221224, 8.733736], [4.080277, 2.442448, 10.526328], [6.120415, 3.663672, 12.31892], [6.188259, 1.221224, 14.052656], [8.296241, 0.0, 7.0], [3.808901, 12.212241, 8.733736], [1.700919, 13.433465, 10.526328], [8.296241, 0.0, 12.31892], [3.808901, 12.212241, 14.052656], [-2.379358, 10.991017, 7.0], [-2.311514, 8.548569, 8.733736], [8.024866, 9.769792, 10.526328], [-2.379358, 10.991017, 12.31892], [-2.311514, 8.548569, 14.052656], [-0.203532, 7.327345, 7.0], [-0.135688, 4.884897, 8.733736], [10.200692, 6.10612, 10.526328], [-0.203532, 7.327345, 12.31892], [-0.135688, 4.884897, 14.052656], [1.972294, 3.663672, 7.0], [2.040138, 1.221224, 8.733736], [-0.067844, 2.442448, 10.526328], [1.972294, 3.663672, 12.31892], [2.040138, 1.221224, 14.052656], [4.148121, 0.0, 7.0], [-0.33922, 12.212241, 8.733736], [-2.447202, 13.433465, 10.526328], [4.148121, 0.0, 12.31892], [-0.33922, 12.212241, 14.052656], [0.0, 0.0, 7.0], [7.957022, 12.212241, 8.733736], [5.849039, 13.433465, 10.526328], [0.0, 0.0, 12.31892], [7.957022, 12.212241, 14.052656], [-1.222128, 11.771629, 23.214594], [-2.53699, 9.329181, 21.621205], [-3.106388, 11.161017, 20.366125], [-0.65273, 9.939793, 20.366125], [-1.222128, 11.771629, 19.111045], [-2.53699, 9.329181, 17.517656], [2.546394, 12.992853, 23.214594], [1.231532, 10.550405, 21.621205], [0.662134, 12.382241, 20.366125], [3.115792, 11.161017, 20.366125], [2.546394, 12.992853, 19.111045], [1.231532, 10.550405, 17.517656], [6.314916, 14.214077, 23.214594], [5.000054, 11.771629, 21.621205], [4.430656, 13.603465, 20.366125], [6.884314, 12.382241, 20.366125], [6.314916, 14.214077, 19.111045], [5.000054, 11.771629, 17.517656], [-0.083332, 8.107957, 23.214594], [-1.398194, 5.665509, 21.621205], [-1.967592, 7.497345, 20.366125], [0.486066, 6.276121, 20.366125], [-0.083332, 8.107957, 19.111045], [-1.398194, 5.665509, 17.517656], [3.68519, 9.329181, 23.214594], [2.370328, 6.886733, 21.621205], [1.80093, 8.718569, 20.366125], [4.254588, 7.497345, 20.366125], [3.68519, 9.329181, 19.111045], [2.370328, 6.886733, 17.517656], [7.453712, 10.550405, 23.214594], [6.13885, 8.107957, 21.621205], [5.569452, 9.939793, 20.366125], [8.02311, 8.718569, 20.366125], [7.453712, 10.550405, 19.111045], [6.13885, 8.107957, 17.517656], [1.055464, 4.444284, 23.214594], [-0.259398, 2.001837, 21.621205], [-0.828796, 3.833672, 20.366125], [1.624862, 2.612449, 20.366125], [1.055464, 4.444284, 19.111045], [-0.259398, 2.001837, 17.517656], [4.823986, 5.665508, 23.214594], [3.509124, 3.223061, 21.621205], [2.939726, 5.054896, 20.366125], [5.393384, 3.833673, 20.366125], [4.823986, 5.665508, 19.111045], [3.509124, 3.223061, 17.517656], [8.592508, 6.886732, 23.214594], [7.277646, 4.444285, 21.621205], [6.708248, 6.276121, 20.366125], [9.161906, 5.054897, 20.366125], [8.592508, 6.886732, 19.111045], [7.277646, 4.444285, 17.517656], [2.19426, 0.780612, 23.214594], [-3.675786, 12.992854, 21.621205], [0.31, 0.17, 20.366125], [-1.791526, 13.603465, 20.366125], [2.19426, 0.780612, 19.111045], [-3.675786, 12.992854, 17.517656], [5.962782, 2.001836, 23.214594], [0.092736, 14.214078, 21.621205], [4.078522, 1.391224, 20.366125], [6.53218, 0.17, 20.366125], [5.962782, 2.001836, 19.111045], [0.092736, 14.214078, 17.517656], [9.731304, 3.22306, 23.214594], [8.416442, 0.780613, 21.621205], [7.847044, 2.612448, 20.366125], [10.300702, 1.391224, 20.366125], [9.731304, 3.22306, 19.111045], [8.416442, 0.780613, 17.517656]]}, "relaxed": {"symbols": ["Te", "Sb", "Se", "Sb", "Te", "Te", "Sb", "Se", "Sb", "Te", "Te", "Sb", "Se", "Sb", "Te", "Te", "Sb", "Se", "Sb", "Te", "Te", "Sb", "Se", "Sb", "Te", "Te", "Sb", "Se", "Sb", "Te", "Te", "Sb", "Se", "Sb", "Te", "Te", "Sb", "Se", "Sb", "Te", "Te", "Sb", "Se", "Sb", "Te", "Te", "Sb", "Se", "Sb", "Te", "Te", "Sb", "Se", "Sb", "Te", "Te", "Sb", "Se", "Sb", "Te", "Br", "Bi", "O", "O", "Bi", "Br", "Br", "Bi", "O", "O", "Bi", "Br", "Br", "Bi", "O", "O", "Bi", "Br", "Br", "Bi", "O", "O", "Bi", "Br", "Br", "Bi", "O", "O", "Bi", "Br", "Br", "Bi", "O", "O", "Bi", "Br", "Br", "Bi", "O", "O", "Bi", "Br", "Br", "Bi", "O", "O", "Bi", "Br", "Br", "Bi", "O", "O", "Bi", "Br", "Br", "Bi", "O", "O", "Bi", "Br", "Br", "Bi", "O", "O", "Bi", "Br", "Br", "Bi", "O", "O", "Bi", "Br"], "cell": [[12.444362, 0.0, 0.0], [-4.555184, 14.654689, 0.0], [0.0, 0.0, 30.342694]], "positions": [[5.89165, 10.974693, 7.000633], [5.981714, 8.549437, 8.731959], [3.868896, 9.771692, 10.51778], [5.920911, 10.990273, 12.308269], [6.009657, 8.576308, 14.026665], [8.065284, 7.311012, 7.000543], [8.156776, 4.88375, 8.731068], [6.049959, 6.106713, 10.523262], [8.099455, 7.323616, 12.301291], [8.199366, 4.910945, 14.04099], [10.242054, 3.648493, 7.000329], [10.33207, 1.219391, 8.732946], [8.231484, 2.445929, 10.527939], [10.272604, 3.662755, 12.315495], [10.361086, 1.235342, 14.05899], [1.742203, 10.972898, 7.00099], [1.838152, 8.552538, 8.734858], [-0.273673, 9.766113, 10.524889], [1.769929, 10.988541, 12.323348], [1.864184, 8.573081, 14.054622], [3.916343, 7.310048, 7.0], [4.010742, 4.886356, 8.734445], [1.906307, 6.098776, 10.524616], [3.943275, 7.323179, 12.314974], [4.046254, 4.915517, 14.062448], [6.094076, 3.647547, 7.000487], [6.184624, 1.220379, 8.735406], [4.083434, 2.441494, 10.527555], [6.11933, 3.662277, 12.322755], [6.212657, 1.245573, 14.069024], [3.716941, 14.639048, 7.000602], [3.805736, 12.212998, 8.734752], [1.700854, 13.436595, 10.523038], [3.741741, 14.655247, 12.324637], [3.821373, 12.235059, 14.049707], [-2.406719, 10.973171, 7.001157], [-2.311093, 8.549762, 8.729494], [8.019493, 9.776565, 10.524051], [-2.375207, 10.990793, 12.315407], [-2.280446, 8.552209, 14.034585], [-0.232125, 7.309379, 7.000444], [-0.136626, 4.88658, 8.729545], [10.204381, 6.104706, 10.528172], [-0.199686, 7.324971, 12.313558], [-0.097423, 4.896517, 14.056987], [1.945944, 3.646274, 7.000179], [2.037336, 1.22276, 8.733456], [-0.059085, 2.440356, 10.531452], [1.971514, 3.664791, 12.326511], [2.066258, 1.233738, 14.072563], [-0.431433, 14.636777, 7.001096], [-0.340057, 12.215491, 8.7354], [-2.445168, 13.435515, 10.529777], [-0.40791, 14.655924, 12.333384], [-0.319045, 12.225757, 14.064483], [7.863952, 14.638655, 7.000322], [7.95394, 12.212309, 8.732196], [5.847304, 13.44189, 10.524051], [7.889989, 14.657481, 12.323381], [7.971682, 12.215151, 14.044762], [-1.220735, 11.770051, 23.342066], [-2.536434, 9.328922, 21.746512], [-3.104536, 11.1626, 20.476454], [-0.650516, 9.939619, 20.508971], [-1.221585, 11.774191, 19.235218], [-2.543421, 9.346495, 17.666538], [2.546856, 12.992362, 23.341816], [1.229451, 10.551865, 21.747302], [0.663944, 12.383344, 20.471866], [3.115933, 11.160313, 20.508851], [2.543916, 12.994072, 19.236331], [1.234678, 10.55052, 17.62823], [6.315521, 14.214292, 23.342399], [5.000069, 11.772413, 21.747622], [4.431223, 13.603794, 20.472061], [6.884995, 12.384894, 20.512248], [6.3137, 14.215808, 19.23788], [5.020051, 11.762386, 17.648165], [-0.082393, 8.106472, 23.341639], [-1.397036, 5.663853, 21.746839], [-1.965962, 7.49664, 20.474156], [0.485842, 6.276974, 20.506947], [-0.081775, 8.108175, 19.237757], [-1.415018, 5.674631, 17.637829], [3.684417, 9.329156, 23.341841], [2.370309, 6.886182, 21.747368], [1.799816, 8.718571, 20.471383], [4.252193, 7.496878, 20.511362], [3.682871, 9.329077, 19.240262], [2.372469, 6.875813, 17.632046], [7.454744, 10.550554, 23.342694], [6.138769, 8.107772, 21.747641], [5.56885, 9.939896, 20.476191], [8.023514, 8.719054, 20.514378], [7.452499, 10.552714, 19.242181], [6.143481, 8.094535, 17.678267], [1.054876, 4.443803, 23.341822], [-0.257169, 2.000483, 21.746319], [-0.829654, 3.832498, 20.470225], [1.624188, 2.614402, 20.50773], [1.056953, 4.442806, 19.233749], [-0.258338, 2.006799, 17.629283], [4.823127, 5.66523, 23.3422], [3.508701, 3.222485, 21.746587], [2.936224, 5.053289, 20.473239], [5.391589, 3.831243, 20.511483], [4.822765, 5.662575, 19.237763], [3.507027, 3.213404, 17.63554], [8.5943, 6.886145, 23.342623], [7.276669, 4.443462, 21.747554], [6.70768, 6.273686, 20.477555], [9.161926, 5.053644, 20.511308], [8.593952, 6.885461, 19.242374], [7.259417, 4.434013, 17.660095], [2.194222, 0.779985, 23.342309], [-3.674168, 12.992782, 21.746389], [0.309953, 0.171251, 20.472887], [-1.789548, 13.604718, 20.51015], [2.194636, 0.7814, 19.230978], [-3.662618, 13.005995, 17.65637], [5.963147, 2.001061, 23.342159], [0.090384, 14.215619, 21.746654], [4.077651, 1.390702, 20.473623], [6.532801, 0.167603, 20.509073], [5.961621, 2.000444, 19.233731], [0.092824, 14.215416, 17.631798], [9.732867, 3.222584, 23.342391], [8.415424, 0.78114, 21.747351], [7.847753, 2.61063, 20.473322], [10.300768, 1.391839, 20.508481], [9.732296, 3.221468, 19.238145], [8.41489, 0.775436, 17.631872]]}}, "notes_on_the_results": {"warnings": ["One barrier is too near zero for this method to settle the type of alignment."]}, "run_times": ["r²SCAN+rVV10 relaxation of a free sheet in VASP, on 8×8 k-points, 2 runs (5 to 6 atoms): 520 to 935 s each on 16 vCPUs (AMD EPYC).", "r²SCAN and HSE06 bands of a free sheet in VASP, on 12×12 k-points, 2 runs (5 to 6 atoms): 254 to 623 s each on 16 vCPUs (AMD EPYC, Intel Xeon).", "r²SCAN bands of a free sheet with spin–orbit coupling in VASP, on 24×24 k-points, 2 runs (5 to 6 atoms): 372 to 733 s each on 16 vCPUs (AMD EPYC).", "r²SCAN+rVV10 search for the stack's spacing in VASP, on 2×2 k-points (132 atoms): 7,229 s on 60 vCPUs (AMD EPYC).", "r²SCAN+rVV10 relaxation of the stack in VASP, on 2×2 k-points, 2 runs (132 atoms): 2,468 to 6,051 s each on 60 vCPUs (AMD EPYC, Intel Xeon).", "r²SCAN+rVV10 energy and dipole of the stack in VASP, on 2×2 k-points (132 atoms): 1,584 s on 60 vCPUs (Intel Xeon).", "r²SCAN+rVV10 energy and dipole of the stack's lower sheet in VASP, on 2×2 k-points (60 atoms): 1,097 s on 60 vCPUs (AMD EPYC).", "r²SCAN+rVV10 energy and dipole of the stack's upper sheet in VASP, on 2×2 k-points (72 atoms): 1,484 s on 60 vCPUs (AMD EPYC)."]}